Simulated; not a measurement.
{"formula": "ErBiI6", "space_group": "C2", "property": "band gap", "method": {"name": "HSE06, without phonons or spin–orbit coupling, but for the values that name the coupling", "program": "Our DFT code (and our DFT code for the ground state's spin–orbit coupling)", "known_error": "In our tests on 56 compounds of Tl, Pb or Bi, HSE06 without spin–orbit coupling missed the measured gap by 0.5 eV on average, and was usually too wide."}, "notes": ["HSE06's band edges were sought on its k-mesh, at points where the ground state's bands lie at or near their edges, and where its own levels pointed to a narrower gap. So a place that symmetry doesn't fix is usually taken from those bands, and is only rough.", "Real 4f levels can lie within the gap, and absorb light below it.", "In our tests on 16 gaps under 4 eV, HSE06 with the coupling was 0.2 eV narrower than measured on average, and it can be 1 eV narrower in an ionic crystal.", "Coordinates of k are in the reciprocal axes of the conventional cell.", "The remaining notes are on the crystal's structure and ground state.", "Er is calculated as trivalent, with its 4f electrons held in the core, so their moment and levels are left out. Its PAW file is pslibrary's, regenerated with an added f projector that was set by agreement with VASP."], "values": {"band_gap_eV": 3.47, "gap_type": "indirect", "valence_top_at": "near k = (0.17, 0.3, 0.18)", "conduction_bottom_at": "zone-boundary point k = (0.5, 0.5, −0.5)", "least_direct_gap_eV": 3.68, "least_direct_gap_at": "near k = (0.16, 0.02, 0.42)", "band_gap_with_spin_orbit_eV": 2.43, "least_direct_gap_with_spin_orbit_eV": 2.58}, "structure": {"cell": {"a": 7.506, "b": 12.999, "c": 7.398, "beta": 109.61}, "sites": [["Er", "2a", 0, 0, 0], ["Bi", "2a", 0, 0.3333, 0], ["I", "4c", 0.2431, 0.1621, 0.255], ["I", "4c", 0.2419, 0.9997, 0.7495], ["I", "4c", 0.2461, 0.8384, 0.2519]], "relaxed_in": "r²SCAN+rVV10", "starting_structure": "a calculated one from the Open Quantum Materials Database"}, "ground_state": {"method": "r²SCAN+rVV10", "program": "Our DFT code, and our DFT code for spin–orbit coupling", "energy_above_hull_meV_per_atom": 3, "band_gap_eV": 3.05, "band_gap_with_spin_orbit_eV": 2.02, "magnetic_order_without_4f_moments": "none"}, "notes_on_the_results": {"notes": ["The gap with spin–orbit coupling is HSE06's, less the 1.04 eV that the coupling takes from the gap in r²SCAN+rVV10 on this structure. That is only an estimate. The least direct gap with it is estimated in the same way. HSE06 itself wasn't run with the coupling, which the build that ran it can't add with 4f electrons in the core.", "The remaining notes are on the crystal's structure and ground state.", "The earlier builds can't add it with PAW files that hold 4f electrons in the core. The two runs' gaps are 2.01 eV with the coupling and 3.05 eV without it, and the gap that is given adds that change to the ground state's own."]}, "run_times": {"this_property": ["Our DFT code, HSE06 single point with band energies (8 atoms, 3×3×3 k-mesh, bands at 9 k-points): 1.7 min on 16 vCPUs (AMD EPYC)."]}}